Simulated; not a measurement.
{"formula": "Cd3ZnSe4", "space_group": "P-43m", "property": "point defect", "of": {"defect": "Zn on Cd's site"}, "method": {"name": "HSE06 supercell at one k-point, with the atoms held where r²SCAN+rVV10 left them after a search in PBEsol, and corrected for its size", "program": "VASP 6.6.1, with our DFT code for the band gap and the permittivities, and pydefect 0.10.1 for the correction", "known_error": "This sort of defect wasn't checked systematically, but donors' levels deeper than 0.1 eV were 0.3 eV from measured ones on average, and anion vacancies' 0.5 eV."}, "notes": ["Charges from +2 to −2 were calculated, in a supercell of 48 atoms whose images lie 10.4 Å apart. There, at one mean-value k-point, away from Γ, VASP relaxed 15 defect structures with PBEsol, and then, with r²SCAN+rVV10, the best at each charge that the defect held. A relaxation stops, often at its first step in the second functional, once it is predicted to gain under 4 meV more in the first or 8 meV in the second, and that gain is counted. One that runs out of steps may have up to 50 meV left. The size correction (after Kumagai and Oba) uses a static permittivity of 9.8.", "VASP then ran HSE06 on one of the defect's structures and on the perfect cell, with the atoms held. Those are the states that were stable in r²SCAN or might become so, and the hybrid hasn't tested any other charge. The valence-band top is the perfect cell's highest level, moved by r²SCAN's step from its k-point to the true top, and the gap of 1.7 eV is HSE06's by our DFT code.", "An electron that might trap itself beside it wasn't sought. Only the nearest neighbours are listed, so longer bonds may be left out.", "The remaining notes are on the crystal's structure and ground state.", "The gap in r²SCAN+rVV10 is typically 20 to 30% too narrow, by our tests."], "structure": {"cell": {"a": 5.984}, "sites": [["Cd", "3c", 0, 0.5, 0.5], ["Zn", "1a", 0, 0, 0], ["Se", "4e", 0.2376, 0.2376, 0.2376]], "relaxed_in": "r²SCAN+rVV10", "starting_structure": "a calculated one from the Materials Project"}, "values": {"host_band_gap_eV": 1.7, "stable_charges": [0], "transition_levels": []}, "ground_state": {"method": "r²SCAN+rVV10", "program": "our DFT code", "energy_above_hull_meV_per_atom": 9, "magnetic_order": "none"}, "notes_on_the_results": {"notes": ["The defect is neutral at every Fermi level, with no level found in the gap. No positive state was found to be stable in the gap. No negative state was found to be stable in the gap.", "Counting from the valence-band top, the study from r²SCAN+rVV10's energies, in the same gap, has no level in the gap.", "At a charge of 0, it has 4 Se at 2.48 Å, where Cd had 4 Se at 2.64 Å."]}, "run_times": {"this_property": ["Our DFT code, r²SCAN single point, 2 runs (8 atoms): 8 s (54 k-points) and 8 s (256 k-points) on 4 vCPUs (AMD EPYC).", "Our DFT code, r²SCAN single point with band energies, 3 runs (8 atoms): from 5 s (5×5×5 k-mesh, bands at 4 k-points) to 9 s (54 k-points, bands at 19 k-points) on 4 vCPUs (AMD EPYC), summing to 21 s.", "Our DFT code, HSE06 single point (8 atoms, 5×5×5 k-mesh): 32 s on 16 vCPUs (AMD EPYC).", "Our DFT code, r²SCAN DFPT Γ-point phonons, permittivity and Born charges with their ground state (8 atoms, 108 k-points, 500-point k-mesh for the density and further k-points of its own for the field's response): 44 s on 16 vCPUs (AMD EPYC).", "pydefect, finite-size charge corrections, 15 runs: 2 to 4 s each on 4 vCPUs (AMD EPYC), summing to 39 s.", "Its runs, timed or not, include those on the perfect crystal, and the semilocal search for the defect's structures."]}}